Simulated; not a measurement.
{"step": "Mo(NH2)Cl* → MoCl* + NH2*", "face": "β-Mo₂N(001)", "about": "Part of a network of reactions for the thermal atomic layer deposition of Mo2N on itself. The slab was cut from the crystal at rev-vdW-DF2's lattice (a = 4.244, c = 7.987 Å), and is 10.3 Å thick, with its lowest 67% of atoms held and Mo and N outermost. In rev-vdW-DF2 it had the lowest surface energy of 12 endings with the film's own formula, of 8 low-index faces that aren't polar, each in its smallest cell. In rev-vdW-DF2's tests of this slab with Cl, CO and an adatom, a finer k-mesh than the energies' moved an energy of adsorption by up to 0.03 eV (1.3%), a wider cell (where the site was the same) by 0.01 eV (0.4%), and more held layers by 0.01 eV (0.6%), where the percentages are of those energies' mean size. In rev-vdW-DF2 3.5% of the bulk crystal's phonon modes are imaginary, down to 125i cm⁻¹, so it may distort, though this slab didn't. By that functional's static energies this ending would take up more N wherever the film is stable, so a lone fragment here binds to a face that would probably be partly covered. Vibrations are taken on a rigid slab, so by the reduced mass the stretch of a bond to one of its N, other than H's, can be a quarter or more too low. The film is taken to be this form of the crystal, though it may grow in another, or be amorphous.", "method": "Plane-wave PAW DFT in our DFT code. rev-vdW-DF2 made the structures and vibrations, from starts that learned potentials proposed, and r²SCAN+rVV10, optB88-vdW and RPBE are single points on those structures. optB88-vdW is close kin to rev-vdW-DF2, so their agreement shows little, and RPBE has no dispersion, so it binds large fragments too weakly. A star marks what is adsorbed. Each fragment is alone in its cell on a clean face, where a film that grows is crowded and rough. Energies are electronic, with no zero-point energy unless they say so. The slab is Mo72N36, with its lowest 72 atoms held, in a cell of 1.08 nm² by 27.5 Å, with a dipole correction. Its k-mesh is 2×2 shifted for structures and 3×3 shifted for energies, which are extrapolated from a Gaussian smearing of 0.2 eV. Each energy had a search for lower electronic states. rev-vdW-DF2's also tested for a magnet, and the other methods have spin only where it found one. Wavenumbers are with the slab held still, so by the reduced mass the stretch of a bond to one of its atoms is too low, by up to about half where that atom is much the lighter. Reactants and products are each at their lowest found, and apart, from runs that aren't among those timed here. Atoms count as bonded within 1.22 times the sum of their covalent radii plus 0.1 Å, and hollows of different stacking aren't told apart.", "search": "The learned potential PET-MAD began 18 scans and 40 guesses with the bonds half made, and refined the lowest, which it also tried at 24 other places. Another learned potential climbed from 32 copies of the lowest tops. DFT tried 3 of the lowest paths, and a lower one may exist. Moves between sites and conformers are taken to be faster than the step. One calculator jumped between all these structures, which is the likely cause of any warning on its trajectory's energy.", "known_errors": ["Against 15 barriers of small molecules on Ru, Rh, Ir and NiAl, derived from measurements (three are those of functionals that match molecular beams, one of them RPBE), the mean absolute error was 0.41 eV (46% of the mean size) in rev-vdW-DF2, 0.50 (55%) in r²SCAN+rVV10, 0.35 (39%) in optB88-vdW and 0.16 (18%) in RPBE. On average rev-vdW-DF2 put the 7 from the gas 0.56 eV (77%) too low, the 5 splittings on the surface 0.29 eV (31%) too low and the 3 recombinations 0.28 eV (22%) too high. In rev-vdW-DF2, 29 differences between them of over 0.2 eV (0.87 on average) were 58% off, and 86% had the right sign. So rev-vdW-DF2 missed our pass mark (0.2 eV and 25%, with differences under 50% off and 85% right in sign). RPBE met it. Trends between faces are barely tested. No measured case had a halogen, a precursor or a large ligand, or was on Mo or a silicide.", "In all 26 whole reactions that were checked against tabulated enthalpies (of metal halides, carbonyls and RuO₄), all four methods put the way from the gaseous precursor to the film too far uphill, by a mean 1.6 to 1.9 eV a molecule (47% to 57% of the mean size). Their spread doesn't show this error, and how it's shared among the steps is unknown.", "A random 162 steps were searched again on PET-MAD alone, about three times as hard and from another seed. In rev-vdW-DF2 its top was over 0.1 eV lower (about 14% of a typical barrier) in 24, and that much higher in 11. Only 10 of the lower ones were converged saddles that lead to the products, and those were at most 0.5 eV lower.", "As a test of the program alone, VASP made r²SCAN+rVV10 single points on the same structures for 1099 steps of smaller fragments without spin. Its barriers differed from our DFT code's by a mean 0.004 eV (0.6% of their mean size), and by at most 0.03."], "outcome": "The top is a saddle that was converged on DFT's forces, with a negative curvature along its mode. DFT relaxations from its two sides gave the structures before and after it. Those could stop at 0.05 eV/Å, so either may be a shelf and no true minimum.", "top_above_the_reactants_eV": {"rev-vdW-DF2": 1.18, "r²SCAN+rVV10": 1.2, "optB88-vdW": 1.21, "RPBE": 1.0, "range": "0.21 eV, 18% of their mean size (0.03 eV without RPBE)"}, "reaction_energy_eV": {"rev-vdW-DF2": 0.68, "r²SCAN+rVV10": 0.74, "optB88-vdW": 0.73, "RPBE": 0.55, "range": "0.19 eV, 28% of their mean size (0.06 eV without RPBE)", "signs": "agree"}, "rates": {"about": "By transition-state theory, at kT/h over the highest in free energy of the top and the two sides, with no tunnelling, diffusion or count of equivalent paths. Where two fragments meet, a constant is per site, and is to be multiplied by both coverages. The adsorbate's atoms vibrate harmonically on a rigid slab, with imaginary modes and those under 50 cm⁻¹ raised to that, which understates the entropy of what is loosely bound.", "°C": [200, 300, 400], "forward": {"rev-vdW-DF2_zero_point_change_to_the_top_eV": -0.05, "rev-vdW-DF2_prefactor_over_the_top_at_300_°C_per_s": "4.7e+13", "log10_rate_constant_per_s": {"rev-vdW-DF2": [1.6, 3.7, 5.3], "r²SCAN+rVV10": [1.3, 3.5, 5.1], "optB88-vdW": [1.2, 3.4, 5.0], "RPBE": [3.5, 5.3, 6.6], "range": [2.3, 1.9, 1.6], "range_without_RPBE": [0.4, 0.3, 0.3]}}, "backward": {"rev-vdW-DF2_zero_point_change_to_the_top_eV": -0.03, "rev-vdW-DF2_prefactor_over_the_top_at_300_°C_per_s": "7.8e+12", "log10_rate_constant_per_s": {"rev-vdW-DF2": [8.0, 8.9, 9.5], "r²SCAN+rVV10": [8.3, 9.1, 9.7], "optB88-vdW": [8.1, 8.9, 9.6], "RPBE": [8.4, 9.2, 9.8], "range": [0.4, 0.3, 0.3], "range_without_RPBE": [0.3, 0.2, 0.2]}}}, "in_rev-vdW-DF2": {"apart": {"Mo(NH2)Cl*": "Mo to 4 Mo; Cl to 1 Mo; N to 1 Mo", "MoCl*": "Mo to 5 Mo", "NH2*": "N to 2 Mo"}, "along_the_path": {"before": {"eV_against_the_top_on_the_structures_mesh": -0.77, "parting_Mo1–N3_Å": 2.08, "bonded": "Mo to 4 Mo; N to 1 Mo"}, "top": {"eV_against_the_top_on_the_structures_mesh": 0.0, "parting_Mo1–N3_Å": 2.97, "bonded": "Mo to 5 Mo; N to 1 Mo"}, "after": {"eV_against_the_top_on_the_structures_mesh": -0.61, "parting_Mo1–N3_Å": 3.6, "bonded": "Mo to 5 Mo; N to 2 Mo"}}, "at_the_top": {"bonds_to_the_slab_Å": {"Mo1–Mo(s)": [2.45, 2.56, 2.59, 2.79, 3.37], "N3–Mo(s)": [2.04]}, "own_bonds_Å": {"Mo1–Cl2": 2.29, "N3–H4": 1.02, "N3–H5": 1.02}, "bader_charge_e": -0.51, "bader_charges_e": {"Mo1": 0.49, "Cl2": -0.58, "N3": -1.14, "H4": 0.36, "H5": 0.36}, "work_function_eV": {"clean": 4.15, "with_it": 4.7}, "d_band_centre_of_the_bonded_atoms_when_clean_eV": -0.33, "largest_move_of_a_slab_atom_Å": 0.17, "wavenumbers_cm-1": "169i 40 50 121 145 165 182 376 451 498 540 661 1490 3361 3458", "structure_Å": "Mo1 0.00 0.00 1.30; Cl2 0.22 0.23 3.57; N3 -2.31 -1.82 1.67; H4 -2.00 -2.54 2.32; H5 -2.75 -1.06 2.20; Mo(s) -0.06 -0.09 -2.07; Mo(s) 1.39 1.31 -0.23; Mo(s) -1.65 -1.62 -0.25; Mo(s) 1.32 -1.63 -0.22; Mo(s) -1.53 1.37 -0.23"}}, "doubts": ["Some of these results are doubtful; see the notes after them."], "notes_on_the_results": {"doubts": ["Mo(NH2)Cl* had the program's warning on its electronic state: density in vacuum."]}, "run_times": ["a search for a fragment's poses with the learned potential PET-MAD (113 atoms): 488 s on 16 vCPUs (AMD EPYC).", "a search for a step's saddles with the learned potential PET-MAD (113 atoms): 694 s on 16 vCPUs (AMD EPYC).", "rev-vdW-DF2 search for a saddle and its ends in our DFT code, with the learned potential PET-MAD choosing the steps (113 atoms): 1,532 s on 16 vCPUs (Intel Xeon).", "rev-vdW-DF2 relaxation of a slab in our DFT code (108 atoms): 56 s on 16 vCPUs (AMD EPYC).", "rev-vdW-DF2 single point on a slab in our DFT code, with a search for lower electronic states, 3 runs (108 to 113 atoms): 31 to 1,487 s each on 16 vCPUs (AMD EPYC, Intel Xeon).", "r²SCAN+rVV10 single point on a slab in our DFT code, with a search for lower electronic states, 2 runs (108 to 113 atoms): 227 to 444 s each on 16 vCPUs (AMD EPYC, Intel Xeon).", "optB88-vdW single point on a slab in our DFT code, with a search for lower electronic states, 2 runs (108 to 113 atoms): 95 to 189 s each on 16 vCPUs (Intel Xeon).", "RPBE single point on a slab in our DFT code, with a search for lower electronic states, 2 runs (108 to 113 atoms): 66 to 122 s each on 16 vCPUs (AMD EPYC, Intel Xeon).", "searches for saddles and their ends with a learned potential, and not DFT (113 atoms): 21 s on one shared H100.", "rev-vdW-DF2 force constants of an adsorbate by finite differences in our DFT code (113 atoms): 629 s on 16 vCPUs (Intel Xeon)."]}